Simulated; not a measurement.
{"formula": "Pb2InNpBr8", "space_group": "P2/m", "property": "band gap", "method": {"name": "HSE06, without phonons or spin–orbit coupling", "program": "dft", "known_error": "We have no test on such magnets, and in our tests on four magnetic dioxides of actinides HSE06 missed the measured gap by 0.3 eV on average."}, "notes": ["Whether the gap is direct is judged in the zone of the magnetic cell, which is twice as large as the crystal's primitive cell and folds its bands.", "Spin–orbit coupling, which is left out, splits a partly filled f shell, and may change this gap markedly.", "The remaining notes are on the crystal's structure and ground state.", "A partly filled 5f shell has several states in r²SCAN, and a calculation can end in one that is up to 0.1 eV per atom above the lowest, with another gap and another ranking of the magnetic orders.", "The ground state's moments on neptunium are the spins alone, without the orbital moments that spin–orbit coupling brings. The real moments on neptunium, and their order, may be quite different, or they may vanish.", "r²SCAN puts the filled 5f levels of neptunium too high and the empty ones too low, so the real gap may be much wider than r²SCAN's, as it was by 1.5 to 2 eV in our tests of three dioxides.", "r²SCAN+rVV10 can choose the wrong magnetic order, or give one to a crystal that really has none."], "caution": "The crystal's structure or ground state is in some doubt; see the notes after the results.", "values": {"band_gap_eV": 2.67, "gap_type": "indirect", "least_direct_gap_eV": 2.95, "band_gap_with_spin_orbit_eV": null}, "structure": {"cell": {"a": 6.79, "b": 9.159, "c": 7.097, "beta": 90.81}, "sites": [["Pb", "2i", 0, 0.2452, 0], ["In", "1g", 0.5, 0, 0.5], ["Np", "1h", 0.5, 0.5, 0.5], ["Br", "2m", 0.2435, 0, 0.87], ["Br", "2n", 0.2646, 0.5, 0.8423], ["Br", "4o", 0.2456, 0.2719, 0.3569]], "relaxed_in": "r²SCAN+rVV10", "starting_structure": "a calculated one from the Alexandria database"}, "ground_state": {"method": "r²SCAN+rVV10", "program": "dft", "energy_above_hull_meV_per_atom": 84, "band_gap_eV": 1.76, "band_gap_with_spin_orbit_eV": 1.25, "magnetic_order": "antiferromagnetic", "kind_of_order_is_decided_in_this_method": false}, "notes_on_the_results": {"notes": ["HSE06 with spin–orbit coupling isn't set up here for magnets. The change that the coupling makes in r²SCAN+rVV10 would leave a gap of 2.15 eV, but what it does to this partly filled shell there needn't hold in HSE06.", "The remaining notes are on the crystal's structure and ground state.", "The magnetic order is undecided, since the orders that were compared may have ended in different structures or states.", "Against the structure on which the magnetic orders were first compared, the lowest one's relaxation strains the crystal by up to 1.5%."]}, "run_times": {"this_property": ["HSE06 single point with band energies, 2 runs (24 atoms, 12 k-points, bands at 8 k-points, spin-polarised): 8.3 to 10 min each on 32 vCPUs (AMD EPYC).", "PBEsol+U single point, 2 runs (24 atoms, 4 k-points, spin-polarised): 45 s to 2.1 min each on 4 vCPUs (Intel Xeon).", "PBEsol+U single point (24 atoms, 4 k-points, spin-polarised): 85 s on 16 vCPUs (Intel Xeon).", "PBEsol+U search for the lowest filling of the orbitals (24 atoms, 4 k-points, spin-polarised, light settings): 6.1 min on 4 vCPUs (Intel Xeon).", "Together these used 11 vCPU-hours."]}}